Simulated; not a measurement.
{"formula": "NaLi2Co(CO3)(PO4)", "space_group": "P2_1", "property": "relaxed structure and formation energy", "method": {"name": "r²SCAN+U (U = 2.3 eV on Co)", "program": "dft", "known_error": "On oxides and halides with a U in our tests, it missed measured formation enthalpies by 0.03 eV per atom and volumes by 1% on average. Its competing phases and elements may have used any of our builds. Put on one zero, their energies agreed within 0.13 meV per atom in nine of ten, but about one magnetic run in fifty ended in another state."}, "notes": ["A learned potential took the relaxation's first steps, and DFT finished it. No distortion of lower symmetry was looked for, except any that an order of spins or orbitals brings, so the crystal may be unstable against one.", "The hull is built from a list of measured and predicted phases of these elements, in the same method. Most of those were relaxed by a learned potential and then loosely by DFT, which in a few left the potential's cell as it was.", "The energies of the metals with a U, and of O₂, F₂ and Cl₂, each have a shift that is fitted to measured formation enthalpies.", "A label such as Li1 counts that element's sites, in the structure's order.", "Its gap is called direct or indirect in the zone of the magnetic cell, which is twice as large as the crystal's primitive cell and folds its bands.", "In our tests on oxides, the gap in r²SCAN with a U missed measured ones by 0.5 eV on average, and was about as often too wide as too narrow.", "r²SCAN+U can choose the wrong magnetic order, or give one to a crystal that really has none."], "caution": "Some of these results are doubtful; see the notes after them.", "structure": {"cell": {"a": 5.008, "b": 6.523, "c": 8.429, "beta": 95.1}, "sites": [["Na", "2a", 0.2266, 0, 0.2649], ["Li", "2a", 0.2319, 0.4736, 0.2739], ["Li", "2a", 0.2941, 0.7485, 0.8977], ["Co", "2a", 0.2908, 0.2266, 0.661], ["C", "2a", 0.1809, 0.2396, 0.9543], ["P", "2a", 0.2294, 0.7361, 0.5909], ["O", "2a", 0.0079, 0.2164, 0.8317], ["O", "2a", 0.078, 0.2635, 0.4383], ["O", "2a", 0.0996, 0.2647, 0.0928], ["O", "2a", 0.2969, 0.5469, 0.697], ["O", "2a", 0.35, 0.9161, 0.6935], ["O", "2a", 0.3459, 0.7221, 0.4296], ["O", "2a", 0.4307, 0.2378, 0.9307]], "relaxed_in": "r²SCAN+U (U = 2.3 eV on Co)", "before_relaxation": {"source": "a calculated one from the Materials Project", "space_group": "P2_1", "cell": {"a": 5.083, "b": 6.601, "c": 8.527, "beta": 95.04}, "sites": [["Na", "2a", 0.2289, 0, 0.2648], ["Li", "2a", 0.2357, 0.4759, 0.2732], ["Li", "2a", 0.2855, 0.7531, 0.8963], ["Co", "2a", 0.2892, 0.2324, 0.6613], ["C", "2a", 0.1904, 0.2429, 0.9546], ["P", "2a", 0.2288, 0.7351, 0.5889], ["O", "2a", 0.0175, 0.217, 0.8328], ["O", "2a", 0.0775, 0.2574, 0.4397], ["O", "2a", 0.11, 0.268, 0.093], ["O", "2a", 0.2979, 0.5479, 0.6969], ["O", "2a", 0.3445, 0.9168, 0.6901], ["O", "2a", 0.3458, 0.7203, 0.4283], ["O", "2a", 0.4385, 0.2426, 0.9298]]}}, "values": {"formation_energy_eV_per_atom": -2.152, "energy_above_hull_meV_per_atom": 38, "band_gap_eV": 3.72, "gap_is_direct": false, "least_direct_gap_eV": 3.74, "density_g_per_cm3": 3.04, "volume_Å3_per_atom": 10.55, "magnetic_order": "antiferromagnetic", "kind_of_order_is_decided_in_this_method": true, "net_moment_μB_per_formula_unit": 0.0, "dimensions_of_bonding": 3, "is_polar": true, "nearest_neighbours_Å": {"C–O": 1.28, "P–O": 1.53, "Li–O": 1.91, "Co–O": 2.03, "Na–O": 2.3}, "neighbours": {"Na": "7 O (6 at 2.30 to 2.69 and 1 at 3.02 Å) and 1 Co at 3.02 Å [4 more O at 3.41 to 3.51 Å]", "Li1": "5 O at 2.11 to 2.14 Å", "Li2": "4 O at 1.91 to 2.14 Å [LiO₄, with angles of 70 to 129°]", "Co": "6 O at 2.03 to 2.32 Å [CoO₆ octahedron, uneven bonds, angles 60 to 107°]", "C": "3 O (2 at 1.28 and 1 at 1.30 Å)", "P": "4 O (1 at 1.53, 1 at 1.54 and 2 at 1.55 Å)", "O1": "1 C at 1.30 Å, 1 Co at 2.11 Å, 1 Li at 2.13 Å and 1 Na at 2.30 Å", "O2 and O6": "1 P at 1.53 to 1.55 Å, 1 Co at 2.03 to 2.09 Å, 1 Li at 2.13 to 2.14 Å and 1 Na at 2.33 to 2.42 Å", "O3": "1 C at 1.28 Å, 2 Li at 1.98 and 2.11 Å and 1 Na at 2.31 Å", "O4": "1 P at 1.54 Å, 1 Co at 2.11 Å, 1 Li at 2.14 Å and 2 Na at 2.40 and 2.69 Å", "O5": "1 P at 1.55 Å, 1 Co at 2.06 Å and 2 Li at 2.08 and 2.12 Å", "O7": "1 C at 1.28 Å, 1 Li at 1.91 Å, 1 Co at 2.32 Å and 1 Na at 3.02 Å"}, "shortest_distances_of_other_pairs_Å": {"Co–C": 2.58, "Li–Co": 2.92, "Na–C": 3.04, "Na–Li": 3.09, "Na–P": 3.09, "Li–Li": 3.24}, "lowest_mixture_of_other_formulas": [{"formula": "Li3PO4", "space_group": "Pmn2_1", "share_of_atoms": 0.41, "formation_energy_eV_per_atom": -2.662, "structure_is_from": "the Materials Project"}, {"formula": "Na3Co(CO3)(PO4)", "space_group": "P2_1/m", "share_of_atoms": 0.333, "formation_energy_eV_per_atom": -2.121}, {"formula": "CoCO3", "space_group": "R-3c", "share_of_atoms": 0.256, "formation_energy_eV_per_atom": -1.523, "structure_is_from": "the Materials Project"}], "energy_above_that_mixture_meV_per_atom": 38}, "notes_on_the_results": {"notes": ["Through its 7 O, Na shares a face with 1 Co, edges with 3 Li, 1 Co and 1 P, and corners with 2 Na, 2 Li, 1 Co, 3 C and 2 P. Through its 5 O, Li1 shares edges with 2 Na and 1 Co, and corners with 2 Li (Li–O–Li 101 to 105°), 2 Co, 2 C and 3 P. Through its 4 O, Li2 shares edges with 1 Na and 1 P, and corners with 2 Na, 2 Li (Li–O–Li 101 to 105°), 3 Co and 2 C. Through its 6 O, Co shares a face with 1 Na, edges with 1 Na, 1 Li and 1 C, and corners with 1 Na, 5 Li and 4 P. Through its 3 O, C shares an edge with 1 Co, and corners with 3 Na and 4 Li. Through its 4 O, P shares edges with 1 Na and 1 Li, and corners with 2 Na, 3 Li and 4 Co.", "The formation energy is relative to bcc Na, bcc Li, Co's fitted energy, graphite, black P (measured enthalpies usually start from red P or else from white P, which lies higher) and O₂'s fitted energy.", "No other structure of this formula was found to lie lower.", "Occupations of the d shells' natural orbitals, out of 1 for each spin, with U = 2.3 eV on Co: Co, majority 1.00 × 5 and minority 0.99 × 2, 0.12, 0.09, 0.03.", "The electrons with a U may settle in several states, and this is the lowest that a search found in this cell."]}, "run_times": {"relaxation_and_ground_state": ["The learned potential PET-OMat, first guess at the structure, which DFT may not use (26 atoms): 18 s on 4 vCPUs (Intel Xeon).", "r²SCAN+U single point, 8 runs (26 atoms): from 19 s (24 k-points, light settings) to 1.9 min (36 k-points, spin-polarised) on 4 vCPUs (Intel Xeon), summing to 8.4 min.", "r²SCAN+U single point, 14 runs (spin-polarised): from 7 s (52 atoms, 12 k-points, light settings) to 2.1 min (52 atoms, 72 k-points) on 16 vCPUs, summing to 7.9 min.", "r²SCAN+U search for the lowest filling of the orbitals (26 atoms, 12 k-points, spin-polarised, light settings): 7.5 min on 4 vCPUs (Intel Xeon).", "r²SCAN+U search for the lowest filling of the orbitals (52 atoms, 9 k-points, spin-polarised, light settings): 29 s on 16 vCPUs (AMD EPYC).", "r²SCAN+U relaxation (26 atoms, 36 k-points, spin-polarised, 7 steps): 16 s on 16 vCPUs (AMD EPYC).", "r²SCAN+U single point with band energies, 2 runs (52 atoms, 72 k-points, spin-polarised): 99 s (bands at 74 k-points) and 2.9 min (bands at 78 k-points) on 16 vCPUs.", "Together these used 4.6 vCPU-hours."]}}